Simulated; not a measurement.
{"material": "monolayer antimonene on MoSi₂(110)", "family": "contacts to monolayer semiconductors", "design": {"channel": "antimonene", "contact": "MoSi2", "face": null}, "system": "monolayer antimonene on MoSi₂(110)", "channel": "antimonene", "contact": "MoSi₂", "contact_structure": "C11b", "contact_face": "(110)", "method": "One unstrained sheet on a slab of the contact, relaxed in r²SCAN+rVV10 by our DFT code, with 0.1 eV of Gaussian smearing, from a structure that the learned potential PET-MAD had chosen and relaxed. The free sheet's HSE06 band edges, with spin–orbit shifts from r²SCAN in VASP, are placed by the electrostatic potential at the sheet's innermost atoms. The values are the cells' weighted mean.", "check_against_measurements": {"summary": "Against published spectra of 18 monolayers on clean conductors (such as those of Bruix et al.), hole barriers were 0.20 eV off (root mean square, and 0.64 at worst), and the change from one channel to another 0.13 eV off, while three monolayer transistors' electron barriers (Xing et al. and Liu et al.) were 0.16 to 0.63 eV under the calculated ones. The change from one contact to another is much less sure: in those spectra it was 0.23 eV off, no better than predicting no change (0.20), and in devices, mostly of thicker flakes that were calculated as one sheet, it was 0.34 eV off against 0.42, a gain that rests on one laboratory's series, with only 5 of 14 large calculated changes measured at half their size or more. One more measured contact gave no result, as its relaxation didn't settle. A later comparison, with one spectrum each of MoSSe, WSSe, PtTe₂, phosphorene, arsenene and PbI₂ (such as that of Sakano et al.), was worse: their hole barriers were 0.38 eV off (0.73 for phosphorene), and a change of channel 0.41 eV, against 0.73 for predicting none. Beyond those, only the dichalcogenides of Mo and W, PtSe₂, InSe and GaSe were compared. The other properties, the metallic compounds and most of the other contacts weren't.", "properties": {"electron barrier": {"bar": "missed, with an error of 0.23 eV in a change of contact in spectra, against 0.20 for predicting no change, though it met the bar in devices and, over all the spectra, for a change of channel", "least_change_taken_as_resolved": "0.45 eV"}, "hole barrier": {"bar": "missed, with an error of 0.23 eV in a change of contact in spectra, against 0.20 for predicting no change, though it met the bar in devices and, over all the spectra, for a change of channel", "least_change_taken_as_resolved": "0.45 eV"}}, "failed": {"a barrier's change between two contacts, against spectra": "an error in a change of 0.23 eV, against a bar of 0.40 and 0.20 for predicting no change, though it beat that against devices"}}, "limits": "This is an ideal, clean and static contact to an undoped sheet, unlike a metal that is evaporated straight onto one. The free sheet's edges are moved rigidly, which leaves out the contact's screening of the gap and the mixing of their states. Barriers read from transistors can be far lower. Only pure Fe, Co and Ni have spin, and no charge density wave is looked for, though a contact's free top layer can relax into one. The sheet can shift one thin slab's work function by up to about 0.3 eV.", "caution": "Some of these results are doubtful; see the notes after them.", "definitions": "The electron barrier is the sheet's conduction edge less the Fermi level, and the hole barrier the Fermi level less its valence edge. The spacing is between the two facing planes of atoms. The work of separation parts the two without letting either relax.", "free_sheet": {"structure": "buckled honeycomb", "lattice_A": [4.071, 4.071], "ionisation_energy_eV": 4.9, "electron_affinity_eV": 3.431}, "values": {"electron_barrier_eV": 0.601, "hole_barrier_eV": 0.868, "work_function_of_slab_underside_eV": 4.144, "vacuum_level_change_on_adding_sheet_eV": -0.062, "rigid_work_of_separation_J_per_m2": 1.297, "spacing_between_outer_planes_A": 2.642}, "cells": [{"contact_thickness": "4 planes", "contact_strains": [0.0236, 0.0211], "area_A2": 129.15, "weight": 0.5, "values": {"electron_barrier_eV": 0.621, "hole_barrier_eV": 0.848, "work_function_of_slab_underside_eV": 4.152, "vacuum_level_change_on_adding_sheet_eV": -0.048, "rigid_work_of_separation_J_per_m2": 1.279, "spacing_between_outer_planes_A": 2.643}, "largest_force_eV_per_A": 0.032, "structure_from_learned_potential": {"cell_A": [[12.212, 0.0, 0.0], [-6.106, 10.576, 0.0], [0.0, 0.0, 25.021]], "symbols": ["Sb", "Sb", "Sb", "Sb", "Sb", "Sb", "Sb", "Sb", "Sb", "Sb", "Sb", "Sb", "Sb", "Sb", "Sb", "Sb", "Sb", "Sb", "Mo", "Mo", "Mo", "Mo", "Mo", "Mo", "Mo", "Si", "Si", "Si", "Si", "Si", "Si", "Si", "Si", "Si", "Si", "Si", "Si", "Si", "Si", "Mo", "Mo", "Mo", "Mo", "Mo", "Mo", "Mo", "Si", "Si", "Si", "Si", "Si", "Si", "Si", "Si", "Si", "Si", "Si", "Si", "Si", "Si", "Mo", "Mo", "Mo", "Mo", "Mo", "Mo", "Mo", "Si", "Si", "Si", "Si", "Si", "Si", "Si", "Si", "Si", "Si", "Si", "Si", "Si", "Si", "Mo", "Mo", "Mo", "Mo", "Mo", "Mo", "Mo", "Si", "Si", "Si", "Si", "Si", "Si", "Si", "Si", "Si", "Si", "Si", "Si", "Si", "Si"], "positions_A": [[2.5, 8.439, 16.282], [4.754, 9.077, 18.021], [0.853, 11.594, 16.537], [3.258, 12.302, 17.945], [-1.135, 15.703, 16.28], [1.126, 16.217, 18.016], [6.98, 8.06, 16.507], [8.96, 9.506, 17.997], [5.395, 11.274, 16.267], [7.32, 12.732, 17.836], [2.811, 14.58, 16.266], [4.729, 16.004, 17.837], [10.572, 7.831, 16.259], [12.502, 9.158, 17.968], [9.505, 11.772, 16.25], [11.257, 13.321, 17.934], [6.983, 15.127, 16.29], [8.856, 16.627, 17.857], [-0.042, 0.034, 13.664], [4.311, 1.485, 13.655], [0.874, 4.53, 13.628], [-2.568, 7.565, 13.661], [8.724, 3.08, 13.658], [5.221, 5.989, 13.663], [1.801, 9.026, 13.659], [6.992, 8.022, 13.768], [-0.795, 9.588, 13.666], [1.685, 1.992, 13.637], [-1.709, 5.064, 13.634], [9.554, 0.504, 13.667], [6.099, 3.46, 13.692], [2.66, 6.491, 13.658], [7.851, 5.601, 13.687], [0.067, 7.075, 13.668], [-3.558, 10.058, 13.66], [-0.912, 2.587, 13.695], [4.413, 8.564, 13.66], [6.969, 1.042, 13.769], [3.45, 4.005, 13.661], [3.925, 9.82, 11.458], [2.181, 0.755, 11.458], [-1.308, 3.777, 11.458], [7.414, 6.799, 11.458], [6.542, 2.266, 11.458], [3.053, 5.288, 11.458], [-0.436, 8.31, 11.458], [4.802, 7.288, 11.471], [-3.048, 8.799, 11.471], [-0.431, 1.245, 11.471], [8.292, 4.266, 11.471], [1.313, 10.31, 11.471], [3.93, 2.756, 11.471], [0.441, 5.777, 11.471], [5.665, 4.799, 11.471], [-2.186, 6.31, 11.471], [6.537, 9.331, 11.471], [9.154, 1.777, 11.471], [2.176, 7.82, 11.471], [4.792, 0.266, 11.471], [1.303, 3.288, 11.471], [1.745, 9.065, 9.247], [0.0, 0.0, 9.247], [8.723, 3.022, 9.247], [5.234, 6.043, 9.247], [4.361, 1.511, 9.247], [0.872, 4.532, 9.247], [-2.617, 7.554, 9.247], [2.622, 6.532, 9.207], [6.983, 8.043, 9.207], [9.6, 0.489, 9.207], [6.111, 3.511, 9.207], [-0.867, 9.554, 9.207], [1.75, 2.0, 9.207], [-1.74, 5.022, 9.207], [3.484, 4.043, 9.207], [7.846, 5.554, 9.207], [4.356, 8.576, 9.207], [6.973, 1.022, 9.207], [-0.005, 7.065, 9.207], [-3.494, 10.087, 9.207], [-0.877, 2.532, 9.207], [-0.436, 8.31, 7.08], [3.925, 9.82, 7.08], [6.542, 2.266, 7.08], [3.053, 5.288, 7.08], [2.181, 0.755, 7.08], [-1.308, 3.777, 7.08], [7.414, 6.799, 7.08], [0.441, 5.777, 7.0], [4.802, 7.288, 7.0], [1.313, 10.31, 7.0], [3.93, 2.756, 7.0], [-3.048, 8.799, 7.0], [-0.431, 1.245, 7.0], [8.292, 4.266, 7.0], [1.303, 3.288, 7.0], [5.665, 4.799, 7.0], [2.176, 7.82, 7.0], [4.792, 0.266, 7.0], [-2.186, 6.31, 7.0], [6.537, 9.331, 7.0], [9.154, 1.777, 7.0]]}, "structure_after_dft": {"cell_A": [[12.212, 0.0, 0.0], [-6.106, 10.576, 0.0], [0.0, 0.0, 25.021]], "symbols": ["Sb", "Sb", "Sb", "Sb", "Sb", "Sb", "Sb", "Sb", "Sb", "Sb", "Sb", "Sb", "Sb", "Sb", "Sb", "Sb", "Sb", "Sb", "Mo", "Mo", "Mo", "Mo", "Mo", "Mo", "Mo", "Si", "Si", "Si", "Si", "Si", "Si", "Si", "Si", "Si", "Si", "Si", "Si", "Si", "Si", "Mo", "Mo", "Mo", "Mo", "Mo", "Mo", "Mo", "Si", "Si", "Si", "Si", "Si", "Si", "Si", "Si", "Si", "Si", "Si", "Si", "Si", "Si", "Mo", "Mo", "Mo", "Mo", "Mo", "Mo", "Mo", "Si", "Si", "Si", "Si", "Si", "Si", "Si", "Si", "Si", "Si", "Si", "Si", "Si", "Si", "Mo", "Mo", "Mo", "Mo", "Mo", "Mo", "Mo", "Si", "Si", "Si", "Si", "Si", "Si", "Si", "Si", "Si", "Si", "Si", "Si", "Si", "Si"], "positions_A": [[2.472, 8.422, 16.294], [4.716, 9.084, 18.012], [0.849, 11.56, 16.538], [3.243, 12.314, 17.924], [-1.137, 15.715, 16.272], [1.107, 16.212, 17.995], [6.95, 8.076, 16.496], [8.941, 9.533, 17.963], [5.402, 11.259, 16.278], [7.309, 12.75, 17.825], [2.813, 14.597, 16.276], [4.754, 16.009, 17.827], [10.528, 7.822, 16.252], [12.476, 9.127, 17.964], [9.48, 11.79, 16.226], [11.258, 13.306, 17.91], [6.972, 15.125, 16.284], [8.856, 16.59, 17.844], [-0.05, 0.039, 13.665], [4.298, 1.48, 13.643], [0.87, 4.533, 13.626], [-2.563, 7.57, 13.664], [8.724, 3.103, 13.659], [5.209, 5.985, 13.665], [1.805, 9.019, 13.662], [6.987, 8.004, 13.823], [-0.79, 9.588, 13.674], [1.681, 1.996, 13.647], [-1.702, 5.06, 13.647], [9.546, 0.504, 13.672], [6.082, 3.459, 13.703], [2.644, 6.49, 13.663], [7.847, 5.609, 13.698], [0.057, 7.082, 13.668], [-3.565, 10.051, 13.664], [-0.92, 2.577, 13.685], [4.42, 8.558, 13.661], [6.955, 1.067, 13.848], [3.446, 4.008, 13.666], [3.925, 9.82, 11.456], [2.181, 0.755, 11.456], [-1.308, 3.777, 11.456], [7.414, 6.799, 11.456], [6.542, 2.266, 11.456], [3.053, 5.288, 11.456], [-0.436, 8.31, 11.456], [4.802, 7.288, 11.478], [-3.048, 8.799, 11.478], [-0.431, 1.245, 11.478], [8.292, 4.266, 11.478], [1.313, 10.31, 11.478], [3.93, 2.756, 11.478], [0.441, 5.777, 11.478], [5.665, 4.799, 11.478], [-2.186, 6.31, 11.478], [6.537, 9.331, 11.478], [9.154, 1.777, 11.478], [2.176, 7.82, 11.478], [4.792, 0.266, 11.478], [1.303, 3.288, 11.478], [1.745, 9.065, 9.234], [0.0, 0.0, 9.234], [8.723, 3.022, 9.234], [5.234, 6.043, 9.234], [4.361, 1.511, 9.234], [0.872, 4.532, 9.234], [-2.617, 7.554, 9.234], [2.622, 6.532, 9.203], [6.983, 8.043, 9.203], [9.6, 0.489, 9.203], [6.111, 3.511, 9.203], [-0.867, 9.554, 9.203], [1.75, 2.0, 9.203], [-1.74, 5.022, 9.203], [3.484, 4.043, 9.203], [7.846, 5.554, 9.203], [4.356, 8.576, 9.203], [6.973, 1.022, 9.203], [-0.005, 7.065, 9.203], [-3.494, 10.087, 9.203], [-0.877, 2.532, 9.203], [-0.436, 8.31, 7.07], [3.925, 9.82, 7.07], [6.542, 2.266, 7.07], [3.053, 5.288, 7.07], [2.181, 0.755, 7.07], [-1.308, 3.777, 7.07], [7.414, 6.799, 7.07], [0.441, 5.777, 7.0], [4.802, 7.288, 7.0], [1.313, 10.31, 7.0], [3.93, 2.756, 7.0], [-3.048, 8.799, 7.0], [-0.431, 1.245, 7.0], [8.292, 4.266, 7.0], [1.303, 3.288, 7.0], [5.665, 4.799, 7.0], [2.176, 7.82, 7.0], [4.792, 0.266, 7.0], [-2.186, 6.31, 7.0], [6.537, 9.331, 7.0], [9.154, 1.777, 7.0]]}}, {"contact_thickness": "5 planes", "contact_strains": [0.0236, 0.0211], "area_A2": 129.15, "weight": 0.5, "values": {"electron_barrier_eV": 0.582, "hole_barrier_eV": 0.887, "work_function_of_slab_underside_eV": 4.136, "vacuum_level_change_on_adding_sheet_eV": -0.075, "rigid_work_of_separation_J_per_m2": 1.315, "spacing_between_outer_planes_A": 2.64}, "largest_force_eV_per_A": 0.022, "structure_from_learned_potential": {"cell_A": [[12.212, 0.0, 0.0], [-6.106, 10.576, 0.0], [0.0, 0.0, 27.271]], "symbols": ["Sb", "Sb", "Sb", "Sb", "Sb", "Sb", "Sb", "Sb", "Sb", "Sb", "Sb", "Sb", "Sb", "Sb", "Sb", "Sb", "Sb", "Sb", "Mo", "Mo", "Mo", "Mo", "Mo", "Mo", "Mo", "Si", "Si", "Si", "Si", "Si", "Si", "Si", "Si", "Si", "Si", "Si", "Si", "Si", "Si", "Mo", "Mo", "Mo", "Mo", "Mo", "Mo", "Mo", "Si", "Si", "Si", "Si", "Si", "Si", "Si", "Si", "Si", "Si", "Si", "Si", "Si", "Si", "Mo", "Mo", "Mo", "Mo", "Mo", "Mo", "Mo", "Si", "Si", "Si", "Si", "Si", "Si", "Si", "Si", "Si", "Si", "Si", "Si", "Si", "Si", "Mo", "Mo", "Mo", "Mo", "Mo", "Mo", "Mo", "Si", "Si", "Si", "Si", "Si", "Si", "Si", "Si", "Si", "Si", "Si", "Si", "Si", "Si", "Mo", "Mo", "Mo", "Mo", "Mo", "Mo", "Mo", "Si", "Si", "Si", "Si", "Si", "Si", "Si", "Si", "Si", "Si", "Si", "Si", "Si", "Si"], "positions_A": [[0.004, 0.017, 18.537], [1.875, 1.522, 20.104], [-2.509, 3.292, 18.508], [-0.582, 4.618, 20.225], [-3.57, 7.245, 18.499], [-1.827, 8.794, 20.191], [4.099, 0.598, 18.531], [6.363, 1.109, 20.264], [1.626, 3.911, 18.531], [3.881, 4.543, 20.271], [-0.021, 7.057, 18.804], [2.388, 7.764, 20.199], [8.042, -0.539, 18.515], [9.959, 0.888, 20.085], [6.11, 3.528, 18.76], [8.092, 4.975, 20.24], [4.526, 6.739, 18.515], [6.451, 8.197, 20.082], [0.001, -0.003, 15.875], [4.35, 1.457, 15.91], [0.929, 4.493, 15.905], [-2.666, 7.529, 15.901], [8.773, 3.032, 15.908], [5.192, 6.078, 15.909], [1.746, 9.124, 15.904], [6.919, 8.036, 15.892], [-0.878, 9.505, 15.95], [1.787, 1.958, 15.914], [-1.666, 5.057, 15.923], [9.629, 0.532, 15.889], [6.12, 3.49, 16.026], [2.573, 6.549, 15.923], [7.782, 5.526, 15.917], [-0.01, 7.089, 16.034], [-3.528, 10.047, 15.918], [-0.803, 2.541, 15.923], [4.321, 8.63, 15.951], [6.979, 1.07, 15.945], [3.541, 4.031, 15.915], [3.925, 9.82, 13.705], [2.181, 0.755, 13.705], [-1.308, 3.777, 13.705], [7.414, 6.799, 13.705], [6.542, 2.266, 13.705], [3.053, 5.288, 13.705], [-0.436, 8.31, 13.705], [4.802, 7.288, 13.718], [-3.048, 8.799, 13.718], [-0.431, 1.245, 13.718], [8.292, 4.266, 13.718], [1.313, 10.31, 13.718], [3.93, 2.756, 13.718], [0.441, 5.777, 13.718], [5.665, 4.799, 13.718], [-2.186, 6.31, 13.718], [6.537, 9.331, 13.718], [9.154, 1.777, 13.718], [2.176, 7.82, 13.718], [4.792, 0.266, 13.718], [1.303, 3.288, 13.718], [1.745, 9.065, 11.475], [0.0, 0.0, 11.475], [8.723, 3.022, 11.475], [5.234, 6.043, 11.475], [4.361, 1.511, 11.475], [0.872, 4.532, 11.475], [-2.617, 7.554, 11.475], [2.622, 6.532, 11.468], [6.983, 8.043, 11.468], [9.6, 0.489, 11.468], [6.111, 3.511, 11.468], [-0.867, 9.554, 11.468], [1.75, 2.0, 11.468], [-1.74, 5.022, 11.468], [3.484, 4.043, 11.468], [7.846, 5.554, 11.468], [4.356, 8.576, 11.468], [6.973, 1.022, 11.468], [-0.005, 7.065, 11.468], [-3.494, 10.087, 11.468], [-0.877, 2.532, 11.468], [-0.436, 8.31, 9.253], [3.925, 9.82, 9.253], [6.542, 2.266, 9.253], [3.053, 5.288, 9.253], [2.181, 0.755, 9.253], [-1.308, 3.777, 9.253], [7.414, 6.799, 9.253], [0.441, 5.777, 9.213], [4.802, 7.288, 9.213], [1.313, 10.31, 9.213], [3.93, 2.756, 9.213], [-3.048, 8.799, 9.213], [-0.431, 1.245, 9.213], [8.292, 4.266, 9.213], [1.303, 3.288, 9.213], [5.665, 4.799, 9.213], [2.176, 7.82, 9.213], [4.792, 0.266, 9.213], [-2.186, 6.31, 9.213], [6.537, 9.331, 9.213], [9.154, 1.777, 9.213], [-2.617, 7.554, 7.087], [1.745, 9.065, 7.087], [4.361, 1.511, 7.087], [0.872, 4.532, 7.087], [0.0, 0.0, 7.087], [8.723, 3.022, 7.087], [5.234, 6.043, 7.087], [-1.74, 5.022, 7.0], [2.622, 6.532, 7.0], [-0.867, 9.554, 7.0], [1.75, 2.0, 7.0], [6.983, 8.043, 7.0], [9.6, 0.489, 7.0], [6.111, 3.511, 7.0], [-0.877, 2.532, 7.0], [3.484, 4.043, 7.0], [-0.005, 7.065, 7.0], [-3.494, 10.087, 7.0], [7.846, 5.554, 7.0], [4.356, 8.576, 7.0], [6.973, 1.022, 7.0]]}, "structure_after_dft": {"cell_A": [[12.212, 0.0, 0.0], [-6.106, 10.576, 0.0], [0.0, 0.0, 27.271]], "symbols": ["Sb", "Sb", "Sb", "Sb", "Sb", "Sb", "Sb", "Sb", "Sb", "Sb", "Sb", "Sb", "Sb", "Sb", "Sb", "Sb", "Sb", "Sb", "Mo", "Mo", "Mo", "Mo", "Mo", "Mo", "Mo", "Si", "Si", "Si", "Si", "Si", "Si", "Si", "Si", "Si", "Si", "Si", "Si", "Si", "Si", "Mo", "Mo", "Mo", "Mo", "Mo", "Mo", "Mo", "Si", "Si", "Si", "Si", "Si", "Si", "Si", "Si", "Si", "Si", "Si", "Si", "Si", "Si", "Mo", "Mo", "Mo", "Mo", "Mo", "Mo", "Mo", "Si", "Si", "Si", "Si", "Si", "Si", "Si", "Si", "Si", "Si", "Si", "Si", "Si", "Si", "Mo", "Mo", "Mo", "Mo", "Mo", "Mo", "Mo", "Si", "Si", "Si", "Si", "Si", "Si", "Si", "Si", "Si", "Si", "Si", "Si", "Si", "Si", "Mo", "Mo", "Mo", "Mo", "Mo", "Mo", "Mo", "Si", "Si", "Si", "Si", "Si", "Si", "Si", "Si", "Si", "Si", "Si", "Si", "Si", "Si"], "positions_A": [[-0.006, 0.019, 18.526], [1.876, 1.484, 20.086], [-2.56, 3.289, 18.498], [-0.608, 4.592, 20.213], [-3.59, 7.263, 18.474], [-1.816, 8.778, 20.156], [4.097, 0.615, 18.516], [6.346, 1.102, 20.235], [1.597, 3.894, 18.539], [3.847, 4.547, 20.252], [-0.017, 7.024, 18.79], [2.378, 7.784, 20.171], [8.046, -0.52, 18.518], [9.983, 0.899, 20.068], [6.082, 3.543, 18.74], [8.074, 5.002, 20.205], [4.539, 6.724, 18.523], [6.442, 8.225, 20.065], [-0.002, 0.0, 15.869], [4.338, 1.454, 15.909], [0.932, 4.486, 15.908], [-2.68, 7.524, 15.889], [8.777, 3.037, 15.909], [5.185, 6.083, 15.91], [1.745, 9.146, 15.902], [6.917, 8.039, 15.897], [-0.893, 9.502, 15.953], [1.772, 1.958, 15.911], [-1.662, 5.057, 15.924], [9.636, 0.528, 15.896], [6.115, 3.474, 16.072], [2.568, 6.546, 15.922], [7.775, 5.521, 15.914], [-0.023, 7.111, 16.098], [-3.53, 10.052, 15.914], [-0.817, 2.548, 15.917], [4.315, 8.619, 15.934], [6.972, 1.075, 15.948], [3.547, 4.028, 15.91], [3.925, 9.82, 13.703], [2.181, 0.755, 13.703], [-1.308, 3.777, 13.703], [7.414, 6.799, 13.703], [6.542, 2.266, 13.703], [3.053, 5.288, 13.703], [-0.436, 8.31, 13.703], [4.802, 7.288, 13.725], [-3.048, 8.799, 13.725], [-0.431, 1.245, 13.725], [8.292, 4.266, 13.725], [1.313, 10.31, 13.725], [3.93, 2.756, 13.725], [0.441, 5.777, 13.725], [5.665, 4.799, 13.725], [-2.186, 6.31, 13.725], [6.537, 9.331, 13.725], [9.154, 1.777, 13.725], [2.176, 7.82, 13.725], [4.792, 0.266, 13.725], [1.303, 3.288, 13.725], [1.745, 9.065, 11.471], [0.0, 0.0, 11.471], [8.723, 3.022, 11.471], [5.234, 6.043, 11.471], [4.361, 1.511, 11.471], [0.872, 4.532, 11.471], [-2.617, 7.554, 11.471], [2.622, 6.532, 11.471], [6.983, 8.043, 11.471], [9.6, 0.489, 11.471], [6.111, 3.511, 11.471], [-0.867, 9.554, 11.471], [1.75, 2.0, 11.471], [-1.74, 5.022, 11.471], [3.484, 4.043, 11.471], [7.846, 5.554, 11.471], [4.356, 8.576, 11.471], [6.973, 1.022, 11.471], [-0.005, 7.065, 11.471], [-3.494, 10.087, 11.471], [-0.877, 2.532, 11.471], [-0.436, 8.31, 9.242], [3.925, 9.82, 9.242], [6.542, 2.266, 9.242], [3.053, 5.288, 9.242], [2.181, 0.755, 9.242], [-1.308, 3.777, 9.242], [7.414, 6.799, 9.242], [0.441, 5.777, 9.211], [4.802, 7.288, 9.211], [1.313, 10.31, 9.211], [3.93, 2.756, 9.211], [-3.048, 8.799, 9.211], [-0.431, 1.245, 9.211], [8.292, 4.266, 9.211], [1.303, 3.288, 9.211], [5.665, 4.799, 9.211], [2.176, 7.82, 9.211], [4.792, 0.266, 9.211], [-2.186, 6.31, 9.211], [6.537, 9.331, 9.211], [9.154, 1.777, 9.211], [-2.617, 7.554, 7.084], [1.745, 9.065, 7.084], [4.361, 1.511, 7.084], [0.872, 4.532, 7.084], [0.0, 0.0, 7.084], [8.723, 3.022, 7.084], [5.234, 6.043, 7.084], [-1.74, 5.022, 7.002], [2.622, 6.532, 7.002], [-0.867, 9.554, 7.002], [1.75, 2.0, 7.002], [6.983, 8.043, 7.002], [9.6, 0.489, 7.002], [6.111, 3.511, 7.002], [-0.877, 2.532, 7.002], [3.484, 4.043, 7.002], [-0.005, 7.065, 7.002], [-3.494, 10.087, 7.002], [7.846, 5.554, 7.002], [4.356, 8.576, 7.002], [6.973, 1.022, 7.002]]}}], "notes_on_the_results": {"notes": ["the sheet is chemically bound, by over 1 J/m², so mixed states may lie in its gap, and the barriers only say where the free sheet's edges would lie"]}, "run_times": ["starting structure from the learned potential PET-MAD, 2 runs (102 to 123 atoms): 63 to 81 s each on 16 vCPUs (Intel Xeon).", "r²SCAN+rVV10 relaxation in our DFT code, 2 runs (102 to 123 atoms): 408 to 836 s each on 60 vCPUs (AMD EPYC, Intel Xeon).", "r²SCAN+rVV10 single point in our DFT code, 2 runs (102 to 123 atoms): 156 to 185 s each on 60 vCPUs (AMD EPYC, Intel Xeon).", "r²SCAN+rVV10 single points on the whole and its two parts in our DFT code, 2 runs (102 to 123 atoms): 131 to 151 s each on 60 vCPUs (AMD EPYC, Intel Xeon)."]}